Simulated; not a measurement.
{"formula": "Hf3Cu4Si2", "space_group": "P-62m", "property": "Bader charges", "method": {"name": "r²SCAN, with Bader's analysis of the density", "program": "our DFT code", "known_error": "In our tests on over 100 crystals, our DFT code's and VASP's mean charges of an element differed by 0.01 e in the median, and by about 0.3 e at most, in perchlorates, where our DFT code's match a calculation with all the electrons."}, "notes": ["Sites are numbered by element in the order of the structure's list, and are given only where an element's atoms differ by 0.05 e or more.", "A Bader charge is not an oxidation state: in a salt it's usually smaller, and in an alloy it also counts how the atoms share the space.", "Our own script averages the atoms' charges, and gives any maximum of the density on a bond between two like atoms of a non-metal or metalloid to those atoms.", "Electrons between the atoms, as in an electride, count as an atom's unless the density has a maximum there.", "The values leave out spin–orbit coupling."], "values": {"mean_charges_e": {"Hf": 1.55, "Cu": -0.53, "Si": -1.26}, "charges_of_unlike_sites_e": {"Cu1": -0.68, "Cu2": -0.48}, "mean_basin_volumes_Å3": {"Hf": 13.9, "Cu": 14.1, "Si": 18.3}}, "structure": {"cell": {"a": 6.264, "c": 3.958}, "sites": [["Hf", "3f", 0.4129, 0, 0], ["Cu", "1a", 0, 0, 0], ["Cu", "3g", 0.7533, 0, 0.5], ["Si", "2d", "1/3", "2/3", 0.5]], "relaxed_in": "r²SCAN", "starting_structure": "a calculated one from the Materials Project"}, "ground_state": {"method": "r²SCAN", "program": "our DFT code", "energy_above_hull_meV_per_atom": 0, "magnetic_order": "none"}, "run_times": {"this_property": ["Our DFT code, r²SCAN single point with Bader charges (9 atoms, 832 k-points): 33 s on 4 vCPUs (AMD EPYC)."]}}